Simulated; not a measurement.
{"formula": "Zn4P6N12Se", "space_group": "I-43m", "property": "infrared spectrum", "method": {"name": "r²SCAN, from the harmonic vibrations at Γ and the Born charges", "program": "dft", "known_error": "In our tests of r²SCAN on 200 measured infrared and Raman lines of 41 crystals, half of the frequencies were within 1.6% and nine in ten within 7%, soft ones worst, but no intensity was compared with a measurement."}, "notes": ["By symmetry, the optical modes are 3A1 + 5E, seen in Raman spectra alone; 10T2, seen in both Raman and infrared spectra; and 2A2 + 7T1, seen in neither.", "Only a few kinds of bond are examined in naming a mode's motion, so it may also stretch others.", "The lines are at their harmonic, transverse frequencies. Stability away from Γ wasn't calculated. Intensities are areas, averaged over directions and for a mole of the formula as it's written. A relative one has the largest as 100, and is null where symmetry forbids the line. Only the main shares of the kinetic energy are given.", "The remaining notes are on the crystal's structure and ground state.", "The gap in r²SCAN is typically 20 to 30% too narrow, by our tests."], "structure": {"cell": {"a": 8.226}, "sites": [["Zn", "8c", 0.1716, 0.1716, 0.1716], ["P", "12d", 0.25, 0.5, 0], ["N", "24g", 0.141, 0.141, 0.4128], ["Se", "2a", 0, 0, 0]], "relaxed_in": "r²SCAN", "starting_structure": "a calculated one from the Open Quantum Materials Database"}, "values": {"infrared_active_lines": 10, "strongest_line_cm-1": 1027, "its_intensity_km_per_mol": 13083, "total_intensity_km_per_mol": 27735, "highest_polar_longitudinal_frequency_cm-1": 1147, "lines": [{"frequency_cm-1": 119, "symmetry": "T2", "relative_intensity": 0, "raman_active": true, "kinetic_energy": "Zn 60%, Se 29%"}, {"frequency_cm-1": 155, "symmetry": "T1", "relative_intensity": null, "raman_active": false, "kinetic_energy": "Zn 85%"}, {"frequency_cm-1": 180, "symmetry": "E", "relative_intensity": null, "raman_active": true, "kinetic_energy": "Zn 98%"}, {"frequency_cm-1": 191, "symmetry": "A1", "relative_intensity": null, "raman_active": true, "kinetic_energy": "Zn 98%"}, {"frequency_cm-1": 200, "symmetry": "T2", "relative_intensity": 5, "raman_active": true, "kinetic_energy": "Zn 48%, N 32%, P 18%"}, {"frequency_cm-1": 207, "symmetry": "T2", "relative_intensity": 0, "raman_active": true, "kinetic_energy": "Se 57%, Zn 38%"}, {"frequency_cm-1": 266, "symmetry": "T1", "relative_intensity": null, "raman_active": false, "kinetic_energy": "N 57%, P 36%"}, {"frequency_cm-1": 288, "symmetry": "A2", "relative_intensity": null, "raman_active": false, "kinetic_energy": "P 77%, N 23%"}, {"frequency_cm-1": 289, "symmetry": "T2", "relative_intensity": 1, "raman_active": true, "kinetic_energy": "N 76%"}, {"frequency_cm-1": 380, "symmetry": "T1", "relative_intensity": null, "raman_active": false, "kinetic_energy": "N 58%, P 38%"}, {"frequency_cm-1": 398, "symmetry": "E", "relative_intensity": null, "raman_active": true, "kinetic_energy": "N 79%, P 21%"}, {"frequency_cm-1": 413, "symmetry": "A1", "relative_intensity": null, "raman_active": true, "kinetic_energy": "N 99%"}, {"frequency_cm-1": 439, "symmetry": "T2", "relative_intensity": 6, "raman_active": true, "kinetic_energy": "N 86%"}, {"frequency_cm-1": 508, "symmetry": "T1", "relative_intensity": null, "raman_active": false, "kinetic_energy": "P 61%, N 36%"}, {"frequency_cm-1": 561, "symmetry": "T2", "relative_intensity": 21, "raman_active": true, "kinetic_energy": "P 51%, N 48%"}, {"frequency_cm-1": 589, "symmetry": "T2", "relative_intensity": 13, "raman_active": true, "kinetic_energy": "P 52%, N 45%"}, {"frequency_cm-1": 662, "symmetry": "E", "relative_intensity": null, "raman_active": true, "kinetic_energy": "P 53%, N 46%"}, {"frequency_cm-1": 732, "symmetry": "A1", "relative_intensity": null, "raman_active": true, "kinetic_energy": "N 99%"}, {"frequency_cm-1": 739, "symmetry": "T1", "relative_intensity": null, "raman_active": false, "kinetic_energy": "N 74%, P 26%"}, {"frequency_cm-1": 766, "symmetry": "E", "relative_intensity": null, "raman_active": true, "kinetic_energy": "N 85%"}, {"frequency_cm-1": 852, "symmetry": "T2", "relative_intensity": 47, "raman_active": true, "kinetic_energy": "P 56%, N 44%", "motion": "stretches P–N"}, {"frequency_cm-1": 900, "symmetry": "T2", "relative_intensity": 18, "raman_active": true, "kinetic_energy": "N 54%, P 46%", "motion": "stretches P–N"}, {"frequency_cm-1": 974, "symmetry": "A2", "relative_intensity": null, "raman_active": false, "kinetic_energy": "N 77%, P 23%", "motion": "stretches P–N"}, {"frequency_cm-1": 1027, "symmetry": "T2", "relative_intensity": 100, "raman_active": true, "kinetic_energy": "N 83%, P 17%", "motion": "stretches P–N"}, {"frequency_cm-1": 1038, "symmetry": "T1", "relative_intensity": null, "raman_active": false, "kinetic_energy": "N 83%, P 17%", "motion": "stretches P–N"}, {"frequency_cm-1": 1119, "symmetry": "E", "relative_intensity": null, "raman_active": true, "kinetic_energy": "N 89%", "motion": "stretches P–N"}, {"frequency_cm-1": 1140, "symmetry": "T1", "relative_intensity": null, "raman_active": false, "kinetic_energy": "N 84%, P 16%", "motion": "stretches P–N"}]}, "ground_state": {"method": "r²SCAN", "program": "dft", "energy_above_hull_meV_per_atom": 0, "magnetic_order": "none"}, "notes_on_the_results": {"notes": ["The Born charges, as means over directions and each element's atoms, are 2.09 for Zn, 3.92 for P, −2.55 for N and −1.34 for Se. A line's dipole needn't follow from the mean Born charges, since their principal values run from −3.66 to −1.55 for N. A flat surface's strongest phonon polariton, at which the permittivity is −1, lies at 1121 cm⁻¹."]}, "run_times": {"this_property": ["r²SCAN DFPT Γ-point phonons, permittivity and Born charges with their ground state (23 atoms, 32 k-points, further k-points of its own for the field's response): 35 s on 16 vCPUs (AMD EPYC)."]}}